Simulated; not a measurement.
{"defect": "a vacancy of O", "place": "9.3 Å from the electrode's outer plane at interface 2, in the monoclinic HfO₂", "stack": "monoclinic HfO₂(001) between Ti₃AlC(001) electrodes", "series": ["A vacancy of O (4-fold in the interior), in a stack of monoclinic HfO₂(001) between Ti₃AlC(001) electrodes, by its depth"], "model": "The clean cell has 276 atoms and an area of 132 Å², with sides of 11.5 and 11.6 Å. It repeats the electrode and the oxide with no vacuum, so it's a shorted capacitor with two interfaces, whose outer planes of metal are 18.8 Å apart. The electrode is 5 atomic planes of cubic antiperovskite Ti₃AlC(001), ending in its planes of Ti and Al, as a stand-in for TiAlC. It's strained by −1.7% and −3.0% in the plane, to fit the oxide, which has r²SCAN's lattice. The oxide has its exact formula, with no further oxygen for the electrode. From interface 1 to 2, its planes of 10 cations have 10, 20, 20, 20, 20, 20 and 10 O atoms before, between and after them. The learned potential PET-MAD annealed its faces from 2200 K, with springs that kept the electrode whole and the layers from mixing. r²SCAN took the lowest of 2 such stacks, tried 14 local disturbances on it (none of the last round lowered it by over 0.06 eV), and relaxed its atoms and period. It is one model, and a real interface has many structures.", "method": "Plane-wave PAW DFT, with waves that fade out about a cutoff of 510 eV and end at 561, a shifted 2×2×1 k-mesh and 0.2 eV of Gaussian smearing, extrapolated to none. The meta-GGA r²SCAN and the screened hybrid HSE06 each relaxed all the atoms, and the meta-GGA LAK is a single point on r²SCAN's structures. Each functional's last run had a search for lower electronic states, and a free spin unless a note says otherwise. A hybrid gives the oxide the widest gap of these, and is the least suited to the metal. The learned potential PET-MAD relaxed 11 starts at this site. r²SCAN relaxed 2 of the resulting forms and the unrelaxed site, and then the lowest with its ions moved as for a higher and a lower charge. HSE06 began from r²SCAN's lowest, from any near rival of another charge, from the unrelaxed site, and with those moves if a level lay near the Fermi level. Before r²SCAN's lowest form was chosen, another learned potential relaxed 64 distortions of the best so far, which gave no new form to try. The lattice is the clean stack's. Every formation energy includes r²SCAN's step to a 4×4×1 mesh, which is −0.00 eV. The oxide's band edges are its bulk's in the same functional, lined up by the potential at its inner atoms. The cell is neutral, so any charge on the defect comes from the electrodes, whose Fermi level sets it. Every value is for this cell's 7.5 × 10¹³ defects per cm², with no correction to a lone defect. Inside the oxide that density favours smaller charges, lowers a positive defect's levels and raises a negative one's. No value has vibrations or temperature.", "known_errors": "Against 10 measured barriers for electrons, in stacks with stoichiometric interfaces, HSE06 was 1.34 eV off on average (42% of their size), mostly too low. That failed our check, as it did no better between like cases than predicting no change. Against 8 measured barriers for electrons, in stacks with oxidised interfaces, HSE06 was 0.80 eV off on average (25% of their size), mostly too low. That failed our check, as it did no better between like cases than predicting no change. A defect's shift of the barrier had the measured sign in 9 of 9 cases in HSE06, as a median over sites, though 7 of those medians were under 0.1 eV. No formation energy or size of a shift was checked. Where this model's barriers differ from a real gate's, a defect inside the oxide can take another charge there, and its energy differs by about its charge times that. In r²SCAN, doubling the cell's area (at one k-point) lowered the formation energies of charged defects inside the oxide by 0.07 to 0.21 eV in HfO₂ (four cases, averaging 3.5% of their mean size) and by 0.4 to 0.5 eV in SiO₂ (three, 23%). It moved two in amorphous Al₂O₃ by −0.1 and +0.7 eV, the second of which had rebuilt the small cell's glass, and two at an interface by up to 0.06 eV. A harder search, from other random starts, agreed within 0.02 eV in 22 of 23 sampled cases, and lowered one O vacancy in a glass by 1.4 eV (23%). Both used only PET-MAD. Further starts from another learned potential lowered 5 of 50 cases by over 0.1 eV, by a median of 0.4 eV (19%) and up to 4.8, and the method says whether this case had those. No search annealed, so a lower form can still be missed, above all in a glass.", "notes": ["With a free spin HSE06 makes a false magnet of this electrode (0.12 μB on its average atom), which its values here include."], "conventions": "A formation energy exchanges atoms with O₂ molecules. Edges and peaks count from the Fermi level, and the near atoms' places from the defect, with z rising through the oxide from interface 1 to 2. The barrier runs from the Fermi level to the oxide's conduction edge, and HSE06's is for its own relaxed stack. The bands' shift fades towards a far electrode because the two are shorted. A peak is one in the density of Kohn–Sham states on the oxide's atoms near the defect, between −5 and +2.8 eV, and isn't a charge transition level. An orbital of both spins that lay wholly on those atoms would count as two states. The defect's charge state counts from the clean site, and is inferred from the count of electrons, the spin and the electrode's gain of Bader electrons, where those agree. Other charge states are given if they were found within 0.7 eV in r²SCAN, or 0.35 in HSE06. The electrode's gain is a tenth to four fifths of the charge, since the oxide's polarisation offsets part of it, and its outer layer can take part. The energy of moving this site's O atom elsewhere is the vacancy's formation energy plus that of the O in its new place, in a separate cell with r²SCAN's structure, so the two don't interact. A negative scavenging energy means that the electrode's interior would take it. An O that is added at the interface often takes another's site and pushes that one along it or into the oxide, so its energy depends on this model's structure.", "the_site_in_the_clean_stack_in_r²SCAN": [{"atom": "O189", "bonds_angstrom": ["Hf 2.12", "Hf 2.15", "Hf 2.27", "Hf 2.27"], "bader_charge": -1.39}], "formation_energy_eV": {"HSE06": 6.49, "LAK": 6.72, "r²SCAN": 6.78}, "inferred_charge_state": {"HSE06": "0", "LAK": "0", "r²SCAN": "0"}, "scavenging_energies_eV": {"between the electrode's inner atoms": {"HSE06": 2.5, "LAK": 2.88, "r²SCAN": 2.62}, "in a vacancy of C that the electrode already has": {"HSE06": 1.22, "LAK": 1.56, "r²SCAN": 1.16}}, "moving_its_O_to_the_nearer_interface_eV": {"HSE06": 1.18, "LAK": 1.49, "r²SCAN": 1.39}, "electron_barrier_of_the_clean_interface_eV": {"HSE06": 0.81, "LAK": 0.7, "r²SCAN": 0.58}, "agreement_of_the_functionals": {"formation_energy": "the same sign in all, with a spread of 0.29 eV, or 4% of its mean size"}, "relaxed_structure": {"HSE06": {"bonds_angstrom": {"Hf205": {"O196": 2.03, "O210": 2.1, "O215": 2.1, "O225": 2.13, "O185": 2.23, "O219": 2.28}, "Hf199": {"O208": 2.05, "O193": 2.08, "O178": 2.12, "O214": 2.15, "O219": 2.23, "O184": 2.25}, "Hf169": {"O178": 2.02, "O164": 2.08, "O160": 2.1, "O185": 2.1, "O149": 2.12, "O155": 2.32}, "Hf175": {"O165": 2.05, "O180": 2.07, "O160": 2.11, "O195": 2.13, "O184": 2.13, "O154": 2.24}}, "distances_across_the_vacancy_angstrom": {"Hf199–Hf169": {"now": 3.41, "clean": 3.43}, "Hf169–Hf175": {"now": 3.45, "clean": 3.44}, "Hf205–Hf199": {"now": 3.41, "clean": 3.46}, "Hf199–Hf175": {"now": 3.5, "clean": 3.5}, "Hf205–Hf169": {"now": 3.54, "clean": 3.57}, "Hf205–Hf175": {"now": 4.0, "clean": 4.01}}, "largest_move_of_a_host_atom_angstrom": {"within 5 Å": 0.07, "beyond": 0.03}, "near_atoms_angstrom": {"Hf205": [-1.25, -1.0, 1.35], "Hf199": [1.9, 0.26, 0.97], "Hf169": [0.55, -1.44, -1.66], "Hf175": [-0.27, 1.88, -1.25], "O178": [2.26, -0.7, -0.88], "O185": [-0.75, -2.4, -0.31], "O160": [-0.32, 0.24, -2.57], "O219": [0.45, -0.15, 2.62], "O184": [1.6, 2.12, -0.26], "O180": [-2.27, 1.51, -0.82], "O210": [-2.09, 0.85, 1.87], "O195": [-0.65, 2.95, 0.56], "O208": [2.32, -1.6, 1.71], "O196": [-3.0, -1.68, 0.55], "O215": [-0.39, -2.69, 2.25], "O214": [1.97, 1.91, 2.35], "Hf201": [-2.65, 2.6, 0.98], "O154": [1.22, 2.3, -2.86], "O155": [-1.17, -2.3, -2.96], "O149": [1.63, -1.16, -3.46], "O193": [3.93, 0.53, 0.62], "O164": [1.46, -3.28, -2.04], "O225": [-2.35, -1.32, 3.15], "O165": [-0.79, 3.66, -2.13]}}, "r²SCAN": {"bonds_angstrom": {"Hf205": {"O196": 2.03, "O215": 2.09, "O210": 2.1, "O225": 2.13, "O185": 2.23, "O219": 2.28}, "Hf199": {"O208": 2.04, "O193": 2.08, "O178": 2.12, "O214": 2.14, "O219": 2.23, "O184": 2.25}, "Hf169": {"O178": 2.02, "O164": 2.09, "O185": 2.09, "O160": 2.1, "O149": 2.13, "O155": 2.32}, "Hf175": {"O165": 2.05, "O180": 2.07, "O160": 2.11, "O195": 2.13, "O184": 2.14, "O154": 2.24}}, "distances_across_the_vacancy_angstrom": {"Hf199–Hf169": {"now": 3.4, "clean": 3.43}, "Hf169–Hf175": {"now": 3.45, "clean": 3.44}, "Hf205–Hf199": {"now": 3.41, "clean": 3.45}, "Hf199–Hf175": {"now": 3.51, "clean": 3.5}, "Hf205–Hf169": {"now": 3.52, "clean": 3.56}, "Hf205–Hf175": {"now": 4.0, "clean": 4.01}}, "largest_move_of_a_host_atom_angstrom": {"within 5 Å": 0.07, "beyond": 0.03}}}, "electrons": {"HSE06": {"oxide_edges_nearest_the_defect_in_the_clean_stack_eV": {"valence": -4.84, "conduction": 0.85}, "those_edges_as_the_layer_of_defects_shifts_them_eV": {"valence": -4.85, "conduction": 0.84}, "peaks_that_it_adds_in_that_gap": [{"eV": -1.82, "state": "filled", "states_on_the_near_atoms": 1.8, "mostly_on": ["Hf199", "Hf205", "Hf169", "Hf175"]}], "bader_electrons_gained_by_the_electrode": 0.0, "bader_charges": {"Hf205": 2.48, "Hf199": 2.07, "Hf169": 2.59, "Hf175": 2.64}, "their_changes_from_the_clean_stack": {"Hf205": -0.29, "Hf199": -0.7, "Hf169": -0.18, "Hf175": -0.14}, "spin_on_the_near_atoms_muB": 0.0, "shift_of_the_oxide's_bands_eV_by_distance_from_that_interface": {"4 Å": 0.0, "6 Å": -0.01, "10 Å": -0.01, "13 Å": -0.01, "15 Å": 0.0}}, "LAK": {"oxide_edges_nearest_the_defect_in_the_clean_stack_eV": {"valence": -4.11, "conduction": 0.7}, "those_edges_as_the_layer_of_defects_shifts_them_eV": {"valence": -4.12, "conduction": 0.68}, "peaks_that_it_adds_in_that_gap": [{"eV": -1.58, "state": "filled", "states_on_the_near_atoms": 1.8, "mostly_on": ["Hf199", "Hf205", "Hf169", "Hf175"]}], "bader_electrons_gained_by_the_electrode": -0.01, "bader_charges": {"Hf205": 2.49, "Hf199": 2.03, "Hf169": 2.6, "Hf175": 2.65}, "their_changes_from_the_clean_stack": {"Hf205": -0.29, "Hf199": -0.75, "Hf169": -0.18, "Hf175": -0.13}, "spin_on_the_near_atoms_muB": 0.0, "shift_of_the_oxide's_bands_eV_by_distance_from_that_interface": {"4 Å": -0.01, "6 Å": -0.01, "10 Å": -0.01, "13 Å": -0.01, "15 Å": 0.0}}, "r²SCAN": {"oxide_edges_nearest_the_defect_in_the_clean_stack_eV": {"valence": -4.01, "conduction": 0.57}, "those_edges_as_the_layer_of_defects_shifts_them_eV": {"valence": -4.02, "conduction": 0.56}, "peaks_that_it_adds_in_that_gap": [{"eV": -1.43, "state": "filled", "states_on_the_near_atoms": 1.8, "mostly_on": ["Hf199", "Hf205", "Hf169", "Hf175"]}], "bader_electrons_gained_by_the_electrode": 0.0, "bader_charges": {"Hf205": 2.43, "Hf199": 2.06, "Hf169": 2.53, "Hf175": 2.59}, "their_changes_from_the_clean_stack": {"Hf205": -0.3, "Hf199": -0.66, "Hf169": -0.2, "Hf175": -0.14}, "spin_on_the_near_atoms_muB": 0.0, "shift_of_the_oxide's_bands_eV_by_distance_from_that_interface": {"4 Å": -0.01, "6 Å": -0.01, "10 Å": -0.01, "13 Å": -0.01, "15 Å": 0.0}}}, "run_times": ["search of the defect's forms with the learned potential PET-MAD, 5 runs (275 to 277 atoms): 159 to 555 s each on 16 vCPUs (AMD EPYC).", "relaxation with r²SCAN (276 atoms): 187 s on 16 vCPUs (AMD EPYC).", "single point with r²SCAN, 7 runs (275 to 277 atoms): 1,720 to 5,444 s each on 32 vCPUs (AMD EPYC, AMD EPYC 9755).", "relaxation with r²SCAN, 24 runs (275 to 277 atoms): 949 to 3,093 s each on 32 vCPUs (AMD EPYC, AMD EPYC 9755, Intel Xeon).", "relaxations with a learned potential, and not DFT, 5 runs (275 to 277 atoms): 9 to 15 s each on one shared H100.", "single point with r²SCAN, 4 runs (275 to 277 atoms): 71 to 109 s each on one H200.", "run in the DFT code that needed a larger machine, 2 runs (275 atoms): 2,888 to 5,606 s each on 60 vCPUs (Intel Xeon).", "single point with r²SCAN (275 atoms): 2,157 s on 60 vCPUs (AMD EPYC).", "single point with HSE06, 5 runs (276 to 277 atoms): 95 to 821 s each on one H200.", "relaxation with HSE06 (276 atoms): 247 s on one H200.", "relaxation with HSE06, 2 runs (275 atoms): 4,400 to 5,112 s each on 60 vCPUs (AMD EPYC, Intel Xeon).", "relaxation with HSE06 (275 atoms): 281 s on one H100.", "single point with HSE06, 3 runs (275 to 277 atoms): 108 to 589 s each on one H100.", "single point with LAK, 6 runs (275 to 277 atoms): 1,757 to 6,832 s each on 32 vCPUs (AMD EPYC, AMD EPYC 9755).", "survey of an interstitial's places with the learned potential PET-MAD, 2 runs (277 atoms): 99 to 183 s each on 16 vCPUs (AMD EPYC).", "single point with PBEsol, 5 runs (275 to 277 atoms): 1,294 to 3,371 s each on 32 vCPUs (AMD EPYC, Intel Xeon).", "single point with r²SCAN (276 atoms): 71 s on one H100."]}